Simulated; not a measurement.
{"formula": "HfZrTiNi3PdAs4", "space_group": "Pm", "property": "relaxed structure and formation energy", "method": {"name": "r²SCAN", "program": "dft", "known_error": "On compounds other than oxides and halides in our tests, it missed measured formation enthalpies by 0.06 eV per atom and volumes by 1.6% on average. Its competing phases and elements may have used any of our builds. Put on one zero, their energies agreed within 0.13 meV per atom in nine of ten, but about one magnetic run in fifty ended in another state."}, "notes": ["A learned potential took the relaxation's first steps, and DFT finished it. No distortion of lower symmetry was looked for, except any that an order of spins or orbitals brings, so the crystal may be unstable against one.", "The values with spin–orbit coupling rest on a further run, with no atom moved. All the others leave it out.", "The hull is built from a list of measured and predicted phases of these elements, in the same method. Most of those were relaxed by a learned potential and then loosely by DFT, which in a few left the potential's cell as it was.", "In our tests the cohesive energies of 22 transition metals missed by 0.4 eV per atom on average, and a compound carries its elements' errors in proportion.", "The states at the Fermi level are averaged over about 0.1 eV.", "A label such as Ni1 counts that element's sites, in the structure's order.", "The formation energy is relative to hcp Hf, ω-Zr (lower in r²SCAN than its usual form), ω-Ti (lower in r²SCAN than its usual form), ferromagnetic fcc Ni, fcc Pd (ferromagnetic in r²SCAN, unlike the real metal; the moments lower that metal by about 10 meV per Pd atom) and black As (not its usual form).", "Our list of phases has no other structure of this formula, so none was compared."], "values": {"formation_energy_eV_per_atom": -0.803, "energy_above_hull_meV_per_atom": 31, "cohesive_energy_eV_per_atom": 5.01, "band_gap_eV": 0.0, "states_at_fermi_level_per_eV_per_atom": 0.12, "unenhanced_sommerfeld_coefficient_mJ_per_K2_per_mol_of_atoms": 0.29, "density_g_per_cm3": 8.5, "volume_Å3_per_atom": 15.98, "magnetic_order": "none", "formation_energy_with_spin_orbit_eV_per_atom": -0.803, "band_gap_with_spin_orbit_eV": 0.0, "states_at_fermi_level_with_spin_orbit_per_eV_per_atom": 0.12, "dimensions_of_bonding": 3, "is_polar": true, "nearest_neighbours_Å": {"Ni–As": 2.34, "Pd–As": 2.51, "Ti–As": 2.51, "Hf–As": 2.72, "Zr–As": 2.76}, "neighbours": {"Hf": "5 As (2 at 2.72, 1 at 2.74 and 2 at 2.75 Å), 1 Pd at 2.82 Å, 5 Ni (2 at 2.88, 2 at 2.96 and 1 at 3.02 Å), 2 Ti at 3.28 and 3.32 Å and 2 Zr at 3.35 Å", "Zr": "5 As (1 at 2.76, 2 at 2.77 and 2 at 2.83 Å), 4 Ni (1 at 2.84, 2 at 2.91 and 1 at 3.05 Å), 2 Pd at 2.86 Å and 2 Hf at 3.35 Å [1 more As at 3.80 Å]", "Ti": "5 As (1 at 2.51, 2 at 2.57 and 2 at 2.66 Å), 5 Ni (3 at 2.87 and 2 at 2.92 Å), 1 Pd at 3.16 Å and 2 Hf at 3.28 and 3.32 Å [1 more As at 3.54 Å]", "Ni1": "4 As (1 at 2.38, 2 at 2.40 and 1 at 2.42 Å), 2 Ni at 2.78 Å, 1 Ti at 2.87 Å, 2 Zr at 2.91 Å and 1 Hf at 3.02 Å", "Ni2": "4 As (1 at 2.40, 2 at 2.47 and 1 at 2.65 Å), 2 Pd at 2.71 Å, 1 Zr at 2.84 Å, 2 Hf at 2.88 Å and 2 Ti at 2.92 Å [NiAs₄ tetrahedron, uneven bonds, angles 98 to 117°]", "Ni3": "4 As (2 at 2.34 and 2 at 2.40 Å), 2 Ni at 2.78 Å, 2 Ti at 2.87 Å, 2 Hf at 2.96 Å and 1 Zr at 3.05 Å", "Pd": "4 As (2 at 2.51, 1 at 2.52 and 1 at 2.64 Å), 2 Ni at 2.71 Å, 1 Hf at 2.82 Å, 2 Zr at 2.86 Å and 1 Ti at 3.16 Å [PdAs₄ tetrahedron, angles 97 to 116°]", "As1": "3 Ni (1 at 2.42 and 2 at 2.47 Å), 1 Ti at 2.51 Å, 1 Pd at 2.64 Å and 2 Zr at 2.83 Å", "As2": "3 Ni (2 at 2.34 and 1 at 2.38 Å), 1 Pd at 2.52 Å, 1 Hf at 2.74 Å and 2 Zr at 2.77 Å", "As3": "4 Ni at 2.40 Å, 2 Ti at 2.66 Å, 2 Hf at 2.72 Å and 1 Zr at 2.76 Å", "As4": "2 Ni at 2.40 and 2.65 Å, 2 Pd at 2.51 Å, 2 Ti at 2.57 Å and 2 Hf at 2.75 Å"}, "shortest_distances_of_other_pairs_Å": {"Hf–Hf": 3.77, "Zr–Zr": 3.77, "Ti–Ti": 3.77, "Pd–Pd": 3.77}, "lowest_mixture_of_other_formulas": [{"formula": "Ti3Ni4As4", "space_group": "Pm", "share_of_atoms": 0.333, "formation_energy_eV_per_atom": -0.76, "structure_is_from": "OQMD"}, {"formula": "Zr2Ni3As3", "space_group": "Pnma", "share_of_atoms": 0.327, "formation_energy_eV_per_atom": -0.861, "structure_is_from": "OQMD"}, {"formula": "Hf3Pd4As4", "space_group": "Pm", "share_of_atoms": 0.191, "formation_energy_eV_per_atom": -0.847, "structure_is_from": "OQMD"}, {"formula": "Hf3Ni3As4", "space_group": "I-43d", "share_of_atoms": 0.096, "formation_energy_eV_per_atom": -0.851, "structure_is_from": "Alexandria"}, {"formula": "HfPd3", "space_group": "P6_3/mmc", "share_of_atoms": 0.029, "formation_energy_eV_per_atom": -0.881, "structure_is_from": "the Materials Project"}, {"formula": "HfZr3As4", "space_group": "P3m1", "share_of_atoms": 0.024, "formation_energy_eV_per_atom": -1.288, "structure_is_from": "OQMD"}], "energy_above_that_mixture_meV_per_atom": 31}, "structure": {"cell": {"a": 6.324, "b": 3.774, "c": 7.366, "beta": 91}, "sites": [["Hf", "1a", 0, 0, 0], ["Zr", "1b", 0.0696, 0.5, 0.3726], ["Ti", "1a", 0.5008, 0, 0.8731], ["Ni", "1a", 0.3855, 0, 0.2482], ["Ni", "1b", 0.177, 0.5, 0.7491], ["Ni", "1b", 0.675, 0.5, 0.1285], ["Pd", "1a", 0.9034, 0, 0.6247], ["As", "1a", 0.315, 0, 0.5697], ["As", "1a", 0.7569, 0, 0.3048], ["As", "1b", 0.3026, 0.5, 0.0589], ["As", "1b", 0.7661, 0.5, 0.814]], "relaxed_in": "r²SCAN", "before_relaxation": {"source": "a calculated one from the Open Quantum Materials Database", "space_group": "Pm", "cell": {"a": 6.338, "b": 3.801, "c": 7.425, "beta": 90.93}, "sites": [["Hf", "1a", 0, 0, 0], ["Zr", "1b", 0.073, 0.5, 0.3719], ["Ti", "1a", 0.5009, 0, 0.874], ["Ni", "1a", 0.3872, 0, 0.2475], ["Ni", "1b", 0.1791, 0.5, 0.7494], ["Ni", "1b", 0.679, 0.5, 0.1289], ["Pd", "1a", 0.9033, 0, 0.6258], ["As", "1a", 0.3191, 0, 0.5694], ["As", "1a", 0.7596, 0, 0.3059], ["As", "1b", 0.3035, 0.5, 0.0589], ["As", "1b", 0.766, 0.5, 0.8133]]}}, "notes_on_the_results": {"notes": ["Through its 5 As, Hf shares edges with 2 Hf, 2 Zr, 2 Ti, 5 Ni and 1 Pd, and corners with 4 Ti, 5 Ni and 3 Pd. Through its 5 As, Zr shares edges with 2 Hf, 2 Zr, 4 Ni and 2 Pd, and corners with 4 Ti and 8 Ni. Through its 5 As, Ti shares edges with 2 Hf, 2 Ti, 5 Ni and 1 Pd, and corners with 4 Hf, 4 Zr, 5 Ni and 3 Pd. Through its 4 As, Ni1 shares edges with 1 Hf, 2 Zr, 1 Ti and 2 Ni, and corners with 3 Hf, 2 Zr, 3 Ti, 6 Ni (Ni–As–Ni 104 to 128°) and 2 Pd. Through its 4 As, Ni2 shares edges with 2 Hf, 1 Zr, 2 Ti and 2 Pd, and corners with 3 Zr, 2 Ti and 8 Ni (Ni–As–Ni 100 to 128°). Through its 4 As, Ni3 shares edges with 2 Hf, 1 Zr, 2 Ti and 2 Ni, and corners with 2 Hf, 3 Zr, 4 Ni (Ni–As–Ni 107 to 121°) and 4 Pd. Through its 4 As, Pd shares edges with 1 Hf, 2 Zr, 1 Ti and 2 Ni, and corners with 3 Hf, 3 Ti, 6 Ni and 2 Pd (Pd–As–Pd 97°).", "No lower state came from starting with parallel or opposed spins.", "It has no gap, as the valence and conduction bands overlap, by at least 0.28 eV.", "With spin–orbit coupling it has no gap, as the valence and conduction bands overlap by at least 0.26 eV. Without it there is none, as they overlap by at least 0.28 eV. The two overlaps come from different k-points, so a change in them needn't all be the coupling's."]}, "run_times": {"relaxation_and_ground_state": ["The learned potential PET-OMat, first guess at the structure, which DFT may not use (11 atoms): 10 s on 4 vCPUs (Intel Xeon).", "r²SCAN single point, 4 runs (11 atoms): from 27 s (54 k-points, spin-polarised) to 40 s (192 k-points, light settings) on 4 vCPUs (Intel Xeon), summing to 2.1 min.", "r²SCAN single point, 8 runs: from 19 s (11 atoms, 192 k-points, spin-polarised, light settings) to 2.0 min (22 atoms, 96 k-points, spin-polarised, light settings) on 16 vCPUs (Intel Xeon), summing to 6.2 min.", "r²SCAN relaxation (11 atoms, 216 k-points, 6 steps): 30 s on 16 vCPUs (Intel Xeon).", "r²SCAN single point with band energies, 3 runs (11 atoms, 270 k-points): from 32 s (bands at 371 k-points) to 85 s (bands at 1,165 k-points) on 16 vCPUs, summing to 2.5 min.", "r²SCAN single point with band energies (11 atoms, 270 k-points, bands at 10 k-points): 48 s on 4 vCPUs (Intel Xeon).", "r²SCAN single point with density of states (11 atoms, 96 k-points, 768-point k-mesh for the density of states): 65 s on 16 vCPUs (Intel Xeon).", "r²SCAN+SOC single point with density of states (11 atoms, 96 k-points, 768-point k-mesh for the density of states): 1.9 min on 16 vCPUs (Intel Xeon).", "r²SCAN+SOC single point with band energies (11 atoms, 96 k-points, bands at 15 k-points): 38 s on 16 vCPUs (Intel Xeon).", "Together these used 3.6 vCPU-hours."]}}